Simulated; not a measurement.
{"formula": "Ta3V3Sn2", "space_group": "R32", "property": "orbital make-up of the electronic states", "method": {"name": "r²SCAN, with Löwdin's projections of the states", "program": "our DFT code", "known_error": "In our tests on 61 crystals, our DFT code and VASP agreed within 0.05 eV on a centre and 1 point on a share nine times in ten, but another choice of orbitals often changes a share by 10 to 60% of itself, and typically moves a centre by 0.1 eV, or by 0.3 for an early metal's d and 0.7 for a metal's p."}, "notes": ["Our DFT code projects the states on free atoms' orbitals, made orthogonal by Löwdin's method, and our own script averages over energy, so counts and shares are approximate.", "A shell's centre is the mean energy of the middle 80% of its filled states, over all its element's atoms, and its marks are the means around their 10% and 90% points. Its count includes its share of the bonds, so a formally empty shell has one too.", "Energies are from the Fermi level, and states are counted down to −17 eV. A shell may have gaps between its marks, so its centre is a mean and needn't be a level. Weight in a distant band can pull a mark far out, and the centre too.", "Densities of states are of both spins, and are converged to about 5%, except beside narrow peaks and in dips. Those at the Fermi level are averaged over about 0.1 eV, so beside a steep edge they take in its tail.", "The rest of the states lies in shells that aren't named, such as most elements' outer s, or in no orbital, as between the atoms. Most metals' empty p shells aren't projected on, so their neighbours' counts and shares take in part of that weight.", "These states are calculated without spin–orbit coupling, which would split Sn 5p and Ta 5d.", "The remaining notes are on the crystal's structure and ground state.", "r²SCAN can give a metal moments that are too large, or that the real one lacks, and can choose the wrong order."], "caution": "The crystal's structure or ground state is in some doubt; see the notes after the results.", "structure": {"cell": {"a": 7.33, "c": 8.764}, "sites": [["Ta", "9d", 0.244, 0, 0], ["V", "9e", 0.7345, 0, 0.5], ["Sn", "6c", 0, 0, 0.2641]], "relaxed_in": "r²SCAN", "starting_structure": "a calculated one from the Open Quantum Materials Database"}, "values": {"filled_shells": {"Ta 5d": {"electrons_per_atom": 4.2, "centre_eV": -1.93, "lower_mark_eV": -4.7, "upper_mark_eV": -0.4}, "V 3d": {"electrons_per_atom": 3.9, "centre_eV": -1.41, "lower_mark_eV": -3.5, "upper_mark_eV": -0.2}, "Sn 5s": {"electrons_per_atom": 1.3, "centre_eV": -8.55, "lower_mark_eV": -9.6, "upper_mark_eV": -5.2}, "Sn 5p": {"electrons_per_atom": 3.1, "centre_eV": -3.5, "lower_mark_eV": -5.4, "upper_mark_eV": -1.2}}, "states_at_the_fermi_level_per_eV_per_atom": 0.99, "mean_states_per_eV_per_atom_in_ranges_from_the_fermi_level": {"−1.5 to 0 eV": 1.1, "−0.3 to 0 eV": 1.24, "0 to 0.3 eV": 0.78, "0 to 1.5 eV": 0.65}, "shares_at_the_fermi_level_percent": {"V 3d": 54, "Ta 5d": 34, "Sn 5p": 4, "the rest": 8}, "states_at_the_fermi_level_per_eV_per_atom_of_its_element": {"Ta 5d": 0.9, "V 3d": 1.42, "Sn 5s": 0.012, "Sn 5p": 0.15}}, "ground_state": {"method": "r²SCAN", "program": "our DFT code", "energy_above_hull_meV_per_atom": 49, "magnetic_order": "antiferromagnetic", "kind_of_order_is_decided_in_this_method": false}, "notes_on_the_results": {"notes": ["Within 1.5 eV of the Fermi level the density of states, per eV and atom and averaged over about 0.1 eV, is highest (1.31) at −0.20 eV. It stays above half of that from −2.23 to +0.23 eV, which reaches beyond those 1.5 eV. Within 1.5 eV of the Fermi level it is lowest (0.35) at +0.45 eV.", "The remaining notes are on the crystal's structure and ground state.", "The magnetic order is undecided, since the lowest states are too close to rank with confidence.", "In its magnetic order, a distortion strains the crystal by up to 0.3%, which is averaged out in the structure that is given."]}, "run_times": {"this_property": ["Our DFT code, r²SCAN single point with density of states (16 atoms, 196 k-points, 1,183-point k-mesh for the density of states, spin-polarised): 6.3 min on 16 vCPUs (AMD EPYC)."]}}